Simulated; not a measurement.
{"formula": "Sc2WIr5B2", "space_group": "P4/mbm", "property": "plasma frequency and Fermi velocity", "method": {"name": "r²SCAN", "program": "The DFT code and BoltzTraP2 26.3.1", "known_error": "In our tests on 28 metals, its plasma frequencies missed the measured ones by 13% in the median and were mostly too high, most of all in the magnets Fe and FeSn, at 1.7 and 2.6 times the measured."}, "notes": ["BoltzTraP2 interpolated the bands from 90 irreducible k-points. The sums over the Fermi surface are at 300 K, without spin–orbit coupling. The plasma frequency is Drude's, unscreened. All electrons are taken to have one mean free path λ, which isn't calculated. Correlations that make electrons heavier are left out."], "caution": "Some of these results are doubtful; see the notes after them.", "structure": {"cell": {"a": 9.195, "c": 3.266}, "sites": [["Sc", "4g", 0.1763, 0.6763, 0], ["W", "2a", 0, 0, 0], ["Ir", "2c", 0, 0.5, 0.5], ["Ir", "8j", 0.0722, 0.2179, 0.5], ["B", "4g", 0.3812, 0.8812, 0]], "relaxed_in": "r²SCAN", "starting_structure": "a calculated one from the Alexandria database"}, "values": {"plasma_frequency_eV": 4.71, "rms_fermi_velocity_1e5_m_per_s": 4.73, "resistivity_times_mean_free_path_1e-16_ohm_m2": 12.0, "lowest_plasma_frequency_eV": 1.99, "highest_plasma_frequency_eV": 7.66, "resistivity_times_mean_free_path_along_best_axis_1e-16_ohm_m2": 4.93, "resistivity_times_mean_free_path_along_worst_axis_1e-16_ohm_m2": 41.7}, "ground_state": {"method": "r²SCAN", "program": "dft", "energy_above_hull_meV_per_atom": 70, "magnetic_order": "none"}, "notes_on_the_results": {"notes": ["The plasma frequency is 1.99 eV in the ab plane and 7.66 along c, with a root mean square of 4.71. On their own k-mesh, these sums have 0.52 states per eV and atom at the Fermi level.", "The resistivity times λ is 41.7 × 10⁻¹⁶ Ω m² in the ab plane and 4.93 along c, with a harmonic mean of 12.0.", "Its free electrons move almost only along one direction. Such a metal often opens a gap by a Peierls distortion, which needs a larger cell or less symmetry than the relaxation allows."]}, "run_times": {"this_property": ["r²SCAN single point with band energies, 3 runs (20 atoms, 162 k-points): from 12 s (bands at 40 k-points) to 76 s (bands at 320 k-points) on 16 vCPUs (Intel Xeon), summing to 1.8 min.", "BoltzTraP2, band interpolation and Boltzmann transport, 2 runs (20 atoms, 10 bands): 3 s (90 irreducible k-points) and 4 s (40 irreducible k-points) on 4 vCPUs (AMD EPYC).", "Together these used 28 vCPU-minutes."]}}